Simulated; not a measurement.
{"formula": "AgCuS", "space_group": "Cmcm", "property": "lattice thermal conductivity", "of": {"temperature_K": 600}, "method": {"name": "the phonons' Boltzmann equation with three-phonon, four-phonon and isotope scattering, and wave-like tunnelling between branches, on forces from r²SCAN", "program": "The DFT code, phono3py 4.13 and FourPhonon 1.3, with our own scripts for the force constants", "known_error": "In our tests near 300 K, some in PBEsol, crystals that were too anharmonic for this method or had imaginary modes came out at 0.3 to 4 times the measured value."}, "notes": ["Wavevectors q are in the reciprocal axes of the conventional cell.", "The remaining notes are on the crystal's structure and ground state.", "r²SCAN puts Cu's and Ag's filled d levels too high, so such a compound's gap is typically 0.6 to 1.1 eV too narrow, and can close."], "caution": "Some of these results are doubtful; see the notes after them.", "structure": {"cell": {"a": 3.93, "b": 6.766, "c": 8.273}, "sites": [["Ag", "4a", 0, 0, 0], ["Cu", "4c", 0, 0.4709, 0.25], ["S", "4c", 0, 0.8071, 0.25]], "relaxed_in": "r²SCAN", "starting_structure": "a measured one from the Crystallography Open Database"}, "values": {"conductivity_W_per_m_K": null}, "measured": ["The measured thermal conductivity of the lattice is about 0.5 W/(m K), over a range that takes in superionic phases above 361 K, from 300 to 550 K (quoted by Guin and Biswas, Physical Chemistry Chemical Physics, 2015).", "Defects scatter too, so a real sample's value tends to lie below a perfect crystal's."], "ground_state": {"method": "r²SCAN", "program": "dft", "energy_above_hull_meV_per_atom": 17, "magnetic_order": "none"}, "notes_on_the_results": {"notes": ["The conductivity isn't settled, since in displacements as large as thermal motion's at 600 K the cubic forces are 38.5% of the harmonic ones, and we trust force constants of the lattice at rest only up to 30%. The fitted force constants give no imaginary phonon.", "Its phonons' widths are on average 29.3% of their frequencies, counting none as over 100%, where we trust this perturbation theory only up to 8%. Without four-phonon scattering, whose calculated rates are unsure once they are so high, the mean width would be 13.7%. The solution itself came to 0.49 W/(m K), as a mean over directions. That and the figures below may be far off, and count as no values. In our tests, crystals that were too anharmonic mostly came out at 0.4 to 0.9 times their measured conductivities, but CuI at 4 times. The force constants were fitted to the forces in 156 randomly displaced supercells, with Born charges found by perturbation theory with r²SCAN.", "By direction, the solution came to 0.44 W/(m K) along a, 0.48 along b and 0.54 along c.", "The heat capacity is 2.22 MJ/(m³ K). In displacements as large as classical thermal motion's, the cubic forces are 39% of the harmonic ones. The strongest bonds set that figure, which says little of a loosely held atom. Over all the modes, most of which carry little heat, the phonons' widths are on average 29.3% of their frequencies, and would be 13.7% without four-phonon scattering. Four-phonon collisions make 48% of the scattering of those that carry the heat.", "Half of the heat is carried by phonons below 56 cm⁻¹, and nine tenths below 287, in a spectrum that reaches 362 and whose widest gap runs from 167 to 233. Half is carried by free paths of over 0.58 nm, in modes that hold 5.7% of the heat capacity. Half is carried by phonons that are faster than 1.7 km/s, and half by those that live longer than 0.35 ps. These medians follow whichever modes still carry the heat, so more scattering can raise them.", "By frequency, in steps of 50 cm⁻¹ from zero, the shares of the heat are 48, 15, 17, 2, 1, 9 and 7%. By branch, counted from the lowest at each wavevector, the first 6 carry 15, 21, 11, 2, 6 and 2%, and the other 12 together 44%.", "These are the 8 modes with the largest shares of the heat on this mesh of 2,142 wavevectors, each with its number of equivalent wavevectors, its frequency, speed and lifetime, and their joint share: branch 2 at q = (0, 1/9, 0), ×2, 10 cm⁻¹, 1.7 km/s, 46 ps, 3.3%; branch 3 at q = (0, 1/9, 0), ×2, 22 cm⁻¹, 3.6 km/s, 7.6 ps, 2.4%; branch 2 at q = (1/17, 0, 0), ×2, 9 cm⁻¹, 1.8 km/s, 30 ps, 2.0%; branch 2 at q = (0, 1/9, 1/7), ×4, 16 cm⁻¹, 2.1 km/s, 7.3 ps, 1.4%; branch 2 at q = (1/17, 1/9, 1/7), ×8, 18 cm⁻¹, 2.1 km/s, 4.4 ps, 1.4%; branch 2 at q = (1/17, 1/9, 0), ×4, 13 cm⁻¹, 1.7 km/s, 12 ps, 1.4%; branch 3 at q = (0, 1/9, 1/7), ×4, 24 cm⁻¹, 3.1 km/s, 3.2 ps, 1.2%; branch 3 at q = (1/17, 0, 0), ×2, 21 cm⁻¹, 3.8 km/s, 3.9 ps, 1.2%. The modes nearest Γ also stand for the longer waves that the mesh misses, so their shares, and those of the lowest frequencies, depend on the mesh. The four-phonon rates are sampled at random, so the lifetime and share of a mode that is scattered mostly that way can be far off.", "It would be 64% higher without four-phonon scattering, the same with one isotope of each element, and 1% lower by relaxation times, which treat every collision as resisting the flow. Tunnelling between modes gives 43% of it, or 0.21 W/(m K), which is left out of the shares of the heat above. Our own correction for the longest sound waves, which phono3py's mesh samples poorly, gives 5% of the conductivity. In grains of 100 nm, whose walls scatter every phonon, it is 0.47 W/(m K), or 96% as much. That includes 0.21 W/(m K) of tunnelling, which was calculated again with the walls' scattering added to the modes' widths. Of the heat in those grains, tunnelling aside, half is carried below 65 cm⁻¹ and nine tenths below 290, and the lowest three branches carry 43%. With tunnelling, the conductivity within such a grain is 0.42 W/(m K) along a, 0.45 along b and 0.53 along c. Tunnelling isn't calculated again for the mean values without four-phonon scattering and with one isotope of each element, but is held at 0.21 W/(m K).", "By the fitted force constants, the lowest optical mode at Γ is 34 cm⁻¹, moving the atoms mostly along b, with 96% of its kinetic energy on Ag; and the lowest mode of the waves that double the cell, at q = (1/2, 1/2, 0), is 20 cm⁻¹, with 85% of its kinetic energy on Ag. Under 40 cm⁻¹ the fit can be off by tens of cm⁻¹, and can hide a weak instability. A mode can be low because its atoms are heavy, so these shares needn't show which atom is held most loosely.", "At 600 K its phonons are strongly damped. Heat then also shifts their frequencies, which is left out, and can change the value by a third or more.", "A separate calculation of its harmonic spectrum, by frozen waves, found no imaginary mode at its own wavevectors."]}, "run_times": {"this_property": ["Drawing of randomly displaced supercells: 1 s on 4 vCPUs (Intel Xeon).", "r²SCAN single point, 148 runs: from 12 s (18 atoms, 63 k-points) to 52 s (30 atoms, 80 k-points) on 16 vCPUs, summing to 55 min.", "r²SCAN single point, 12 runs (18 atoms): from 26 s to 40 s (both of those: 48 k-points) on 4 vCPUs (AMD EPYC), summing to 6.4 min.", "r²SCAN DFPT permittivity and Born charges with their ground state (6 atoms, 384 k-points, further k-points of its own for the field's response): 44 s on 16 vCPUs (AMD EPYC).", "phono3py and FourPhonon, phonon Boltzmann transport with three-phonon scattering and randomly sampled four-phonon processes, after a fit of force constants to given forces (6 atoms, 2,142 three-phonon q-points): 4.8 min on 16 vCPUs (AMD EPYC).", "Together these used 16 vCPU-hours."]}}